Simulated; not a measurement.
{"series": "Core levels after adsorption of the compounds M(NMe2)4 on fluorinated monoclinic HfO₂(-111), with 18.3 F per nm²", "what_changes": "the central atom M", "about": "These values are gathered from the members' own records, and the series may have further members that aren't given here. A pair of members is compared in the methods that have both. The methods disagree on it if two put it in opposite orders, each by more than any stated margin, and it's otherwise too close to tell if one is within that margin. Signs are counted likewise. A percentage is null where the mean size is within the margin. Agreement between methods doesn't show that they're right.", "quantities": [{"quantity": "shift of the named atom's line from the free molecule's, in eV", "methods_and_checks": ["Plane-wave PAW DFT in VASP 6.6.1, as the difference of total energies with and without a core hole, corrected on a surface for the hole's periodic images. Each functional takes the same structure, which r²SCAN+rVV10 in our DFT code relaxed, mostly from a learned potential's proposal. Each element's binding energies are tied to one measured line, so the functionals' agreement on their size shows little, and it's their changes between members that test them. The runs have a frozen core, and on our test molecules r²SCAN's 2p shifts of Al, Si, P and S were on average 6 to 7% larger than all-electron PySCF's, by up to 0.6 eV, and some metals' were off by as large a share or more. A small shift whose initial- and final-state parts nearly cancel can be off by a larger one. A member with unlike atoms of an element gives the sort that its note names. Unless the quantity names an element, that atom can be of another element from one member to the next, as the one that binds comes first. Outside metals each face has its own zero, its vacuum level, so a change of binding energy between faces includes that of their potentials, and spectra wouldn't show it as it stands. Members can differ in their site and coverage, and their own records have the known errors."], "members": [{"member": "Zr(NMe2)4", "note": "3d5/2 of Zr in Zr(NMe2)4, bonded to 4 N, and to 2 F of the surface; counted from free Zr(NMe2)4's Zr bonded to 4 N; its sort is unchecked against measurements", "r²SCAN": 2.58, "HSE06": 2.66, "PBEsol": 2.47}, {"member": "Sn(NMe2)4", "note": "3d5/2 of Sn in Sn(NMe2)4, bonded to 4 N; counted from free Sn(NMe2)4's Sn bonded to 4 N; its sort is unchecked against measurements", "r²SCAN": 2.66, "HSE06": 2.75, "PBEsol": 2.53}, {"member": "Hf(NMe2)4", "note": "4f7/2 of Hf in Hf(NMe2)4, bonded to 4 N, and to 2 F of the surface; counted from free Hf(NMe2)4's Hf bonded to 4 N; its own record has a doubt; its sort is unchecked against measurements", "r²SCAN": 2.89, "HSE06": 2.97, "PBEsol": 2.77}], "agreement": {"margin": 0.1, "all methods": {"on_each_member's_sign": {"agree": 3, "disagree": 0}, "on_each_pair's_order": {"agree": 2, "disagree": 0, "too_close_to_tell": 1}}, "HSE06 against r²SCAN": {"on_each_member's_sign": {"agree": 3, "disagree": 0}, "on_each_pair's_order": {"agree": 2, "disagree": 0, "too_close_to_tell": 1}, "mean_difference": 0.0833, "mean_absolute_difference_as_percent_of_the_mean_size": 3.1, "mean_absolute_difference_in_changes_between_members_as_percent_of_their_mean_size": 3.2}, "PBEsol against r²SCAN": {"on_each_member's_sign": {"agree": 3, "disagree": 0}, "on_each_pair's_order": {"agree": 2, "disagree": 0, "too_close_to_tell": 1}, "mean_difference": -0.12, "mean_absolute_difference_as_percent_of_the_mean_size": 4.4, "mean_absolute_difference_in_changes_between_members_as_percent_of_their_mean_size": 6.5}}}, {"quantity": "N 1s binding energy from the clean face's vacuum level, in eV", "methods_and_checks": ["Plane-wave PAW DFT in VASP 6.6.1, as the difference of total energies with and without a core hole, corrected on a surface for the hole's periodic images. Each functional takes the same structure, which r²SCAN+rVV10 in our DFT code relaxed, mostly from a learned potential's proposal. Each element's binding energies are tied to one measured line, so the functionals' agreement on their size shows little, and it's their changes between members that test them. The runs have a frozen core, and on our test molecules r²SCAN's 2p shifts of Al, Si, P and S were on average 6 to 7% larger than all-electron PySCF's, by up to 0.6 eV, and some metals' were off by as large a share or more. A small shift whose initial- and final-state parts nearly cancel can be off by a larger one. A member with unlike atoms of an element gives the sort that its note names. Unless the quantity names an element, that atom can be of another element from one member to the next, as the one that binds comes first. Outside metals each face has its own zero, its vacuum level, so a change of binding energy between faces includes that of their potentials, and spectra wouldn't show it as it stands. Members can differ in their site and coverage, and their own records have the known errors."], "members": [{"member": "Zr(NMe2)4", "note": "1s of N in Zr(NMe2)4, bonded to 2 C and Zr, and to Hf of the surface; its sort is unchecked against measurements", "r²SCAN": 404.87, "HSE06": 405.05, "PBEsol": 404.96}, {"member": "Sn(NMe2)4", "note": "1s of N in Sn(NMe2)4, bonded to 2 C and Sn, and to Hf of the surface; its sort is unchecked against measurements", "r²SCAN": 406.04, "HSE06": 406.23, "PBEsol": 406.1}, {"member": "Hf(NMe2)4", "note": "1s of N in Hf(NMe2)4, bonded to 2 C and Hf, and to Hf of the surface; the mean of 1 at 404.86 and 1 at 405.44 in r²SCAN; its own record has a doubt; its sort is unchecked against measurements", "r²SCAN": 405.15, "HSE06": 405.32, "PBEsol": 405.22}], "agreement": {"margin": 0.1, "all methods": {"on_each_member's_sign": {"agree": 3, "disagree": 0}, "on_each_pair's_order": {"agree": 3, "disagree": 0}}, "HSE06 against r²SCAN": {"on_each_member's_sign": {"agree": 3, "disagree": 0}, "on_each_pair's_order": {"agree": 3, "disagree": 0}, "mean_difference": 0.18, "mean_absolute_difference_as_percent_of_the_mean_size": 0.0, "mean_absolute_difference_in_changes_between_members_as_percent_of_their_mean_size": 1.7}, "PBEsol against r²SCAN": {"on_each_member's_sign": {"agree": 3, "disagree": 0}, "on_each_pair's_order": {"agree": 3, "disagree": 0}, "mean_difference": 0.0733, "mean_absolute_difference_as_percent_of_the_mean_size": 0.0, "mean_absolute_difference_in_changes_between_members_as_percent_of_their_mean_size": 2.6}}}, {"quantity": "C 1s binding energy from the clean face's vacuum level, in eV", "methods_and_checks": ["Plane-wave PAW DFT in VASP 6.6.1, as the difference of total energies with and without a core hole, corrected on a surface for the hole's periodic images. Each functional takes the same structure, which r²SCAN+rVV10 in our DFT code relaxed, mostly from a learned potential's proposal. Each element's binding energies are tied to one measured line, so the functionals' agreement on their size shows little, and it's their changes between members that test them. The runs have a frozen core, and on our test molecules r²SCAN's 2p shifts of Al, Si, P and S were on average 6 to 7% larger than all-electron PySCF's, by up to 0.6 eV, and some metals' were off by as large a share or more. A small shift whose initial- and final-state parts nearly cancel can be off by a larger one. A member with unlike atoms of an element gives the sort that its note names. Unless the quantity names an element, that atom can be of another element from one member to the next, as the one that binds comes first. Outside metals each face has its own zero, its vacuum level, so a change of binding energy between faces includes that of their potentials, and spectra wouldn't show it as it stands. Members can differ in their site and coverage, and their own records have the known errors."], "members": [{"member": "Zr(NMe2)4", "note": "1s of C in Zr(NMe2)4, bonded to 3 H and N; its sort is unchecked against measurements", "r²SCAN": 292.26, "HSE06": 292.32, "PBEsol": 292.18}, {"member": "Sn(NMe2)4", "note": "1s of C in Sn(NMe2)4, bonded to 3 H and N; its sort is unchecked against measurements", "r²SCAN": 292.57, "HSE06": 292.68, "PBEsol": 292.45}, {"member": "Hf(NMe2)4", "note": "1s of C in Hf(NMe2)4, bonded to 3 H and N; its own record has a doubt; its sort is unchecked against measurements", "r²SCAN": 292.31, "HSE06": 292.4, "PBEsol": 292.18}], "agreement": {"margin": 0.1, "all methods": {"on_each_member's_sign": {"agree": 3, "disagree": 0}, "on_each_pair's_order": {"agree": 2, "disagree": 0, "too_close_to_tell": 1}}, "HSE06 against r²SCAN": {"on_each_member's_sign": {"agree": 3, "disagree": 0}, "on_each_pair's_order": {"agree": 2, "disagree": 0, "too_close_to_tell": 1}, "mean_difference": 0.0867, "mean_absolute_difference_as_percent_of_the_mean_size": 0.0, "mean_absolute_difference_in_changes_between_members_as_percent_of_their_mean_size": 16.1}, "PBEsol against r²SCAN": {"on_each_member's_sign": {"agree": 3, "disagree": 0}, "on_each_pair's_order": {"agree": 2, "disagree": 0, "too_close_to_tell": 1}, "mean_difference": -0.11, "mean_absolute_difference_as_percent_of_the_mean_size": 0.0, "mean_absolute_difference_in_changes_between_members_as_percent_of_their_mean_size": 16.1}}}, {"quantity": "shift from the substrate's own line, of a surface atom that the species has changed, in eV", "methods_and_checks": ["Plane-wave PAW DFT in VASP 6.6.1, as the difference of total energies with and without a core hole, corrected on a surface for the hole's periodic images. Each functional takes the same structure, which r²SCAN+rVV10 in our DFT code relaxed, mostly from a learned potential's proposal. Each element's binding energies are tied to one measured line, so the functionals' agreement on their size shows little, and it's their changes between members that test them. The runs have a frozen core, and on our test molecules r²SCAN's 2p shifts of Al, Si, P and S were on average 6 to 7% larger than all-electron PySCF's, by up to 0.6 eV, and some metals' were off by as large a share or more. A small shift whose initial- and final-state parts nearly cancel can be off by a larger one. A member with unlike atoms of an element gives the sort that its note names. Unless the quantity names an element, that atom can be of another element from one member to the next, as the one that binds comes first. Outside metals each face has its own zero, its vacuum level, so a change of binding energy between faces includes that of their potentials, and spectra wouldn't show it as it stands. Members can differ in their site and coverage, and their own records have the known errors."], "members": [{"member": "Zr(NMe2)4", "note": "4f7/2 of surface Hf bonded to 5 F and 2 O, and to N of the species; its sort is unchecked against measurements", "r²SCAN": 1.3, "HSE06": 1.36, "PBEsol": 1.25}, {"member": "Sn(NMe2)4", "note": "4f7/2 of surface Hf bonded to 4 F and O, and to 2 N of the species; its own record has a doubt; its sort is unchecked against measurements. Its energy was slow to settle, probably as electrons drifted into a level that the hole pulls down, so every functional's value may include some or all of that transfer.", "HSE06": 0.86}, {"member": "Hf(NMe2)4", "note": "4f7/2 of surface Hf bonded to 5 F and 2 O, and to N of the species; its own record has a doubt; its sort is unchecked against measurements. Its energy was slow to settle, probably as electrons drifted into a level that the hole pulls down, so every functional's value may include some or all of that transfer.", "r²SCAN": 1.42, "HSE06": 1.49, "PBEsol": 1.36}]}]}